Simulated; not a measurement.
{"formula": "Co4SnSe8", "space_group": "F-43m", "property": "Bader charges", "method": {"name": "r²SCAN, with Bader's analysis of the density", "program": "our DFT code", "known_error": "In our tests on over 100 crystals, our DFT code's and VASP's mean charges of an element differed by 0.01 e in the median, and by about 0.3 e at most, in perchlorates, where our DFT code's match a calculation with all the electrons."}, "notes": ["Sites are numbered by element in the order of the structure's list, and are given only where an element's atoms differ by 0.05 e or more.", "A Bader charge is not an oxidation state: in a salt it's usually smaller, and in an alloy it also counts how the atoms share the space.", "Our own script averages the atoms' charges, and gives any maximum of the density on a bond between two like atoms of a non-metal or metalloid to those atoms.", "The values leave out spin–orbit coupling.", "The remaining notes are on the crystal's structure and ground state.", "With spin–orbit coupling a gap in r²SCAN is usually too narrow, so it needn't be nearer the real one than the gap without."], "structure": {"cell": {"a": 10.283}, "sites": [["Co", "16e", 0.3809, 0.3809, 0.3809], ["Sn", "4a", 0, 0, 0], ["Se", "16e", 0.1432, 0.1432, 0.1432], ["Se", "16e", 0.6081, 0.6081, 0.6081]], "relaxed_in": "r²SCAN", "starting_structure": "a calculated one from the Alexandria database"}, "values": {"mean_charges_e": {"Co": 0.59, "Sn": 1.17, "Se": -0.44}, "charges_of_unlike_sites_e": {"Se1": -0.56, "Se2": -0.32}, "mean_basin_volumes_Å3": {"Co": 10.7, "Sn": 22.4, "Se": 25.8}}, "ground_state": {"method": "r²SCAN", "program": "our DFT code", "energy_above_hull_meV_per_atom": 32, "magnetic_order": "none"}, "notes_on_the_results": {"notes": ["The remaining notes are on the crystal's structure and ground state.", "At its size, the gap in r²SCAN is typically 20 to 40% too narrow, by our tests, and can be under half the real one."]}, "run_times": {"this_property": ["Our DFT code, r²SCAN single point with Bader charges (13 atoms, 5×5×5 k-mesh): 28 s on 4 vCPUs (AMD EPYC)."]}}